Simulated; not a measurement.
{"series": "Responses to fields and strains: Fluorite oxides with 4 Y on cation sites and 2 anion vacancies, in a cell of 32 formula units, as a (111) film at 0% strain", "what_changes": "the host", "about": "These values are gathered from the members' own records, and the series may have further members that aren't given here. A pair of members is compared in the methods that have both. The methods disagree on it if two put it in opposite orders, each by more than any stated margin, and it's otherwise too close to tell if one is within that margin. Signs are counted likewise. A percentage is null where the mean size is within the margin. Agreement between methods doesn't show that they're right.", "quantities": [{"quantity": "the polar phase's static permittivity normal to the film", "methods_and_checks": ["DFT, for one domain at 0 K, from structures that the learned potential PET-MAD proposed. Each functional has its own relaxations. Against measurements, the static permittivity of stress-free cells in r²SCAN+rVV10 had errors of −31 to +145% (8 values) in HfO2 and its alloys and −11 to +27% (6 values) in ZrO2 and its alloys."], "members": [{"member": "Hf0.5Zr0.5O2", "r²SCAN+rVV10": 23.9, "r²SCAN": 24.2, "PBEsol": 25.4, "LDA": 25.9}, {"member": "HfO2", "r²SCAN+rVV10": 21.5, "r²SCAN": 21.8, "PBEsol": 23.0, "LDA": 22.5}, {"member": "ZrO2", "note": "Its own record lists a doubt. Of two searches for the stress-free polar phase, before any neutral vacancy was added, the less distorted cell was kept, which lay 15% of the way to another phase or variant. The other, at 28%, was 20 meV per formula unit lower in r²SCAN+rVV10.", "r²SCAN+rVV10": 24.9, "r²SCAN": 25.3, "PBEsol": 26.0, "LDA": 26.9}], "agreement": {"margin": 0.2, "all methods": {"on_each_member's_sign": {"agree": 3, "disagree": 0}, "on_each_pair's_order": {"agree": 3, "disagree": 0}}, "r²SCAN against r²SCAN+rVV10": {"on_each_member's_sign": {"agree": 3, "disagree": 0}, "on_each_pair's_order": {"agree": 3, "disagree": 0}, "mean_difference": 0.333, "mean_absolute_difference_as_percent_of_the_mean_size": 1.4, "mean_absolute_difference_in_changes_between_members_as_percent_of_their_mean_size": 2.9}, "PBEsol against r²SCAN+rVV10": {"on_each_member's_sign": {"agree": 3, "disagree": 0}, "on_each_pair's_order": {"agree": 3, "disagree": 0}, "mean_difference": 1.37, "mean_absolute_difference_as_percent_of_the_mean_size": 5.8, "mean_absolute_difference_in_changes_between_members_as_percent_of_their_mean_size": 11.8}, "LDA against r²SCAN+rVV10": {"on_each_member's_sign": {"agree": 3, "disagree": 0}, "on_each_pair's_order": {"agree": 3, "disagree": 0}, "mean_difference": 1.67, "mean_absolute_difference_as_percent_of_the_mean_size": 7.1, "mean_absolute_difference_in_changes_between_members_as_percent_of_their_mean_size": 29.4}}}, {"quantity": "the polar phase's e33, in C/m²", "methods_and_checks": ["DFT, for one domain at 0 K, from structures that the learned potential PET-MAD proposed. Each functional has its own relaxations. Signs are for an axis along the polarisation, as counted from the fluorite structure. This quantity wasn't checked against measurements in HfO2 or ZrO2."], "members": [{"member": "Hf0.5Zr0.5O2", "r²SCAN+rVV10": -0.62, "r²SCAN": -0.45, "PBEsol": -0.51, "LDA": -0.65}, {"member": "HfO2", "r²SCAN+rVV10": -0.64, "r²SCAN": -0.61, "PBEsol": -0.53, "LDA": -0.7}, {"member": "ZrO2", "note": "Its own record lists a doubt. Of two searches for the stress-free polar phase, before any neutral vacancy was added, the less distorted cell was kept, which lay 15% of the way to another phase or variant. The other, at 28%, was 20 meV per formula unit lower in r²SCAN+rVV10.", "r²SCAN+rVV10": -0.92, "r²SCAN": -0.74, "PBEsol": -0.87, "LDA": -0.79}], "agreement": {"margin": 0.015, "all methods": {"on_each_member's_sign": {"agree": 3, "disagree": 0}, "on_each_pair's_order": {"agree": 3, "disagree": 0}}, "r²SCAN against r²SCAN+rVV10": {"on_each_member's_sign": {"agree": 3, "disagree": 0}, "on_each_pair's_order": {"agree": 3, "disagree": 0}, "mean_difference": 0.127, "mean_absolute_difference_as_percent_of_the_mean_size": 17.4, "mean_absolute_difference_in_changes_between_members_as_percent_of_their_mean_size": 50.0}, "PBEsol against r²SCAN+rVV10": {"on_each_member's_sign": {"agree": 3, "disagree": 0}, "on_each_pair's_order": {"agree": 3, "disagree": 0}, "mean_difference": 0.09, "mean_absolute_difference_as_percent_of_the_mean_size": 12.4, "mean_absolute_difference_in_changes_between_members_as_percent_of_their_mean_size": 20.0}, "LDA against r²SCAN+rVV10": {"on_each_member's_sign": {"agree": 3, "disagree": 0}, "on_each_pair's_order": {"agree": 3, "disagree": 0}, "mean_difference": 0.0133, "mean_absolute_difference_as_percent_of_the_mean_size": 10.1, "mean_absolute_difference_in_changes_between_members_as_percent_of_their_mean_size": 63.3}}}, {"quantity": "the polar phase's d33 with its plane clamped, in pm/V", "methods_and_checks": ["DFT, for one domain at 0 K, from structures that the learned potential PET-MAD proposed. Each functional has its own relaxations. Signs are for an axis along the polarisation, as counted from the fluorite structure. This quantity wasn't checked against measurements in HfO2 or ZrO2."], "members": [{"member": "Hf0.5Zr0.5O2", "r²SCAN+rVV10": 0.24, "r²SCAN": -0.19, "PBEsol": 0.52, "LDA": 2.88}, {"member": "HfO2", "r²SCAN+rVV10": -0.38, "r²SCAN": -0.63, "PBEsol": -0.22, "LDA": 0.8}, {"member": "ZrO2", "note": "Its own record lists a doubt. Of two searches for the stress-free polar phase, before any neutral vacancy was added, the less distorted cell was kept, which lay 15% of the way to another phase or variant. The other, at 28%, was 20 meV per formula unit lower in r²SCAN+rVV10.", "r²SCAN+rVV10": -0.49, "r²SCAN": -0.57, "PBEsol": -0.42, "LDA": 0.86}], "agreement": {"margin": 0.05, "all methods": {"on_each_member's_sign": {"agree": 0, "disagree": 3}, "on_each_pair's_order": {"agree": 2, "disagree": 1}}, "r²SCAN against r²SCAN+rVV10": {"on_each_member's_sign": {"agree": 2, "disagree": 1}, "on_each_pair's_order": {"agree": 2, "disagree": 1}, "mean_difference": -0.253, "mean_absolute_difference_as_percent_of_the_mean_size": 68.5, "mean_absolute_difference_in_changes_between_members_as_percent_of_their_mean_size": 47.9}, "PBEsol against r²SCAN+rVV10": {"on_each_member's_sign": {"agree": 3, "disagree": 0}, "on_each_pair's_order": {"agree": 3, "disagree": 0}, "mean_difference": 0.17, "mean_absolute_difference_as_percent_of_the_mean_size": 45.9, "mean_absolute_difference_in_changes_between_members_as_percent_of_their_mean_size": 28.8}, "LDA against r²SCAN+rVV10": {"on_each_member's_sign": {"agree": 1, "disagree": 2}, "on_each_pair's_order": {"agree": 2, "disagree": 1}, "mean_difference": 1.72, "mean_absolute_difference_as_percent_of_the_mean_size": 465.8, "mean_absolute_difference_in_changes_between_members_as_percent_of_their_mean_size": 200.0}}}, {"quantity": "the tetragonal phase's static permittivity normal to the film, with its fourfold axis at about 55° to the film's normal", "methods_and_checks": ["DFT, for one domain at 0 K, from structures that the learned potential PET-MAD proposed. Each functional has its own relaxations. Against measurements, the static permittivity of stress-free cells in r²SCAN+rVV10 had errors of −31 to +145% (8 values) in HfO2 and its alloys and −11 to +27% (6 values) in ZrO2 and its alloys."], "members": [{"member": "Hf0.5Zr0.5O2", "note": "In every method the tetragonal cell has distorted with the cell's own period, and only 29% of the Hf and Zr that could have eight bonds keep them. That can halve its permittivity.", "r²SCAN+rVV10": 25.8, "r²SCAN": 27.0, "PBEsol": 27.6, "LDA": 27.1}, {"member": "HfO2", "note": "In every method the tetragonal cell has distorted with the cell's own period, and only 52 to 57% of the Hf and Zr that could have eight bonds keep them. That can halve its permittivity.", "r²SCAN+rVV10": 26.4, "r²SCAN": 26.9, "PBEsol": 28.1, "LDA": 27.2}, {"member": "ZrO2", "note": "In r²SCAN+rVV10, r²SCAN and PBEsol the tetragonal cell has distorted with the cell's own period, and only 57 to 76% of the Hf and Zr that could have eight bonds keep them. That can halve its permittivity.", "r²SCAN+rVV10": 29.5, "r²SCAN": 30.2, "PBEsol": 31.6, "LDA": 29.8}], "agreement": {"margin": 0.3, "all methods": {"on_each_member's_sign": {"agree": 3, "disagree": 0}, "on_each_pair's_order": {"agree": 2, "disagree": 0, "too_close_to_tell": 1}}, "r²SCAN against r²SCAN+rVV10": {"on_each_member's_sign": {"agree": 3, "disagree": 0}, "on_each_pair's_order": {"agree": 2, "disagree": 0, "too_close_to_tell": 1}, "mean_difference": 0.8, "mean_absolute_difference_as_percent_of_the_mean_size": 2.9, "mean_absolute_difference_in_changes_between_members_as_percent_of_their_mean_size": 18.9}, "PBEsol against r²SCAN+rVV10": {"on_each_member's_sign": {"agree": 3, "disagree": 0}, "on_each_pair's_order": {"agree": 3, "disagree": 0}, "mean_difference": 1.87, "mean_absolute_difference_as_percent_of_the_mean_size": 6.9, "mean_absolute_difference_in_changes_between_members_as_percent_of_their_mean_size": 10.8}, "LDA against r²SCAN+rVV10": {"on_each_member's_sign": {"agree": 3, "disagree": 0}, "on_each_pair's_order": {"agree": 2, "disagree": 0, "too_close_to_tell": 1}, "mean_difference": 0.8, "mean_absolute_difference_as_percent_of_the_mean_size": 2.9, "mean_absolute_difference_in_changes_between_members_as_percent_of_their_mean_size": 27.0}}}]}